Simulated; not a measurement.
{"formula": "KMnH2BP2O9", "space_group": "P2_1/c", "property": "electric field gradients and quadrupole couplings", "method": {"name": "r²SCAN+U (U = 1.7 eV on Mn)", "program": "dft", "known_error": "In our tests on 74 crystals, none a known magnet or with a U, 83 quadrupole couplings lay typically 10% from the measured ones, but small ones can be far off, and in four salts with nearly degenerate d orbitals Fe's Mössbauer splittings were mostly 1.6 to 3 times too large."}, "notes": ["The gradients are for atoms at rest. Vzz is the tensor's principal value of largest size. A coupling is the size of eQVzz/h, for the isotope's tabulated quadrupole moment Q (Stone, IAEA, INDC(NDS)-0833, 2021). A site's number counts its element's sites in the structure's order.", "The gradients are those of the magnetic state, whose order, uneven filling of the orbitals or slight distortion can give a site a gradient or an asymmetry that the structure's symmetry forbids. Where it makes a site's atoms differ, the largest is given. An NQR line leaves out the hyperfine field of that order, which would split it.", "Our tests had no ²H. Where water or a CH₃, NH₃ or NH₄ group turns, a measured coupling is an average, and can be far smaller.", "The remaining notes are on the crystal's structure and ground state.", "In our tests on oxides of divalent Mn or Ni, the gap in r²SCAN with a U was mostly too narrow, by up to 1.8 eV.", "r²SCAN+U can choose the wrong magnetic order, or give one to a crystal that really has none."], "caution": "Some of these results are doubtful; see the notes after them.", "structure": {"cell": {"a": 6.66, "b": 12.081, "c": 9.802, "beta": 109.12}, "sites": [["K", "4e", 0.1561, 0.1693, 0.1227], ["Mn", "4e", 0.3928, 0.0848, 0.5919], ["H", "4e", 0.227, 0.675, 0.7165], ["H", "4e", 0.3656, 0.6238, 0.2045], ["B", "4e", 0.2724, 0.5341, 0.3464], ["P", "4e", 0.0663, 0.5723, 0.8326], ["P", "4e", 0.5015, 0.6651, 0.566], ["O", "4e", 0.0435, 0.5287, 0.2635], ["O", "4e", 0.0701, 0.1145, 0.5829], ["O", "4e", 0.0835, 0.6687, 0.7281], ["O", "4e", 0.2908, 0.5344, 0.9181], ["O", "4e", 0.2891, 0.6245, 0.4511], ["O", "4e", 0.3326, 0.0714, 0.9224], ["O", "4e", 0.402, 0.5536, 0.2536], ["O", "4e", 0.4136, 0.2323, 0.4819], ["O", "4e", 0.4615, 0.6813, 0.7093]], "relaxed_in": "r²SCAN+U (U = 1.7 eV on Mn)", "starting_structure": "a calculated one from the Materials Project"}, "values": {"sites": {"K": {"Vzz_1e21_V_per_m2": -2.48, "asymmetry": 0.89, "isotope": "39K", "quadrupole_coupling_size_MHz": 3.62, "highest_NQR_line_MHz": 2.03}, "Mn": {"Vzz_1e21_V_per_m2": -1.41, "asymmetry": 0.79, "isotope": "55Mn", "quadrupole_coupling_size_MHz": 11.2, "highest_NQR_line_MHz": 3.08}, "H1": {"Vzz_1e21_V_per_m2": 2.67, "asymmetry": 0.13, "isotope": "2H", "quadrupole_coupling_size_MHz": 0.184, "highest_NQR_line_MHz": 0.144}, "H2": {"Vzz_1e21_V_per_m2": 4.2, "asymmetry": 0.08, "isotope": "2H", "quadrupole_coupling_size_MHz": 0.29, "highest_NQR_line_MHz": 0.224}, "B": {"Vzz_1e21_V_per_m2": 0.3, "asymmetry": 0.97, "Vzz_axis": "at 25° to its shortest bond (to O)", "isotope": "11B", "quadrupole_coupling_size_MHz": 0.292, "highest_NQR_line_MHz": 0.167}, "P1": {"Vzz_1e21_V_per_m2": -3.69, "asymmetry": 0.44}, "P2": {"Vzz_1e21_V_per_m2": 3.76, "asymmetry": 0.87}, "O1": {"Vzz_1e21_V_per_m2": 11.4, "asymmetry": 0.5, "isotope": "17O", "quadrupole_coupling_size_MHz": 7.06, "highest_NQR_line_MHz": 2.03}, "O2": {"Vzz_1e21_V_per_m2": 8.79, "asymmetry": 0.24, "isotope": "17O", "quadrupole_coupling_size_MHz": 5.44, "highest_NQR_line_MHz": 1.62}, "O3": {"Vzz_1e21_V_per_m2": 11.7, "asymmetry": 0.76, "isotope": "17O", "quadrupole_coupling_size_MHz": 7.27, "highest_NQR_line_MHz": 2.0}, "O4": {"Vzz_1e21_V_per_m2": 9.15, "asymmetry": 0.36, "isotope": "17O", "quadrupole_coupling_size_MHz": 5.67, "highest_NQR_line_MHz": 1.66}, "O5": {"Vzz_1e21_V_per_m2": 11.6, "asymmetry": 0.53, "isotope": "17O", "quadrupole_coupling_size_MHz": 7.2, "highest_NQR_line_MHz": 2.06}, "O6": {"Vzz_1e21_V_per_m2": 12.4, "asymmetry": 0.35, "isotope": "17O", "quadrupole_coupling_size_MHz": 7.7, "highest_NQR_line_MHz": 2.26}, "O7": {"Vzz_1e21_V_per_m2": 12.7, "asymmetry": 0.83, "isotope": "17O", "quadrupole_coupling_size_MHz": 7.89, "highest_NQR_line_MHz": 2.14}, "O8": {"Vzz_1e21_V_per_m2": 9.43, "asymmetry": 0.02, "isotope": "17O", "quadrupole_coupling_size_MHz": 5.84, "highest_NQR_line_MHz": 1.75}, "O9": {"Vzz_1e21_V_per_m2": 8.27, "asymmetry": 0.4, "isotope": "17O", "quadrupole_coupling_size_MHz": 5.12, "highest_NQR_line_MHz": 1.49}}}, "ground_state": {"method": "r²SCAN+U", "program": "dft", "energy_above_hull_meV_per_atom": 0, "magnetic_order": "antiferromagnetic"}, "notes_on_the_results": {"notes": ["By Löwdin's projections, B's p orbital along the axis of Vzz holds 0.57 electrons, and the two across it 0.58 each on average. These counts move charge from anions to cations, so they compare only between sites with like neighbours, and to about 0.03 electron. In our tests an imbalance of under 0.2 electron followed the gradient poorly.", "Where the asymmetry is near 1, Vzz's sign and axis say little."]}, "run_times": {"this_property": ["r²SCAN+U single point with electric field gradients (128 atoms, 24 k-points, spin-polarised): 3.2 min on 16 vCPUs (AMD EPYC).", "r²SCAN+U single point (128 atoms, 24 k-points, spin-polarised): 5.0 min on 16 vCPUs (AMD EPYC).", "Together these used 2.2 vCPU-hours."]}}